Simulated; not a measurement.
{"formula": "C19H17BrO2", "space_group": "P2_1", "property": "relaxed structure and formation energy", "method": {"name": "r²SCAN+rVV10", "program": "dft", "known_error": "On molecular and organic crystals with hydrogen in our tests, none with a Hubbard U, it put 14 formation energies 0.1 eV per atom below their measured enthalpies, and made volumes 5% too small, on average. Its competing phases and elements may have used any of our builds. Put on one zero, their energies agreed within 0.13 meV per atom in nine of ten, but about one magnetic run in fifty ended in another state."}, "notes": ["The hull is built from a list of measured and predicted phases of these elements, in the same method. Most of those were relaxed by a learned potential and then loosely by DFT, which in a few left the potential's cell as it was.", "The formation energy leaves out zero-point energy, which matters with so much hydrogen.", "The cohesive energy is relative to free atoms, and not to free molecules.", "An organic compound can lie far above the hull and still keep, since its bonds change only over high barriers.", "The groups are judged by their atoms' distances, and leave out bonds to metals.", "A label such as C1 counts that element's sites, in the structure's order.", "The formation energy is relative to graphite, H₂ molecules, O₂ molecules and solid Br₂.", "Our list of phases has no other structure of this formula, so none was compared.", "In a crystal of molecules, the gap in r²SCAN+rVV10 was typically 35 to 45% narrower than by G₀W₀ in our tests."], "structure": {"cell": {"a": 5.626, "b": 8.278, "c": 16.476, "beta": 95.88}, "sites": [["C", "2a", 0.0385, 0, 0.1446], ["C", "2a", 0.0302, 0.9722, 0.4345], ["C", "2a", 0.06, 0.3622, 0.2403], ["C", "2a", 0.0268, 0.7373, 0.7135], ["C", "2a", 0.0827, 0.0724, 0.0715], ["C", "2a", 0.0507, 0.0119, 0.7642], ["C", "2a", 0.0959, 0.0826, 0.2917], ["C", "2a", 0.0814, 0.5594, 0.9974], ["C", "2a", 0.1199, 0.9732, 0.3528], ["C", "2a", 0.1932, 0.3659, 0.5659], ["C", "2a", 0.2129, 0.0176, 0.22], ["C", "2a", 0.1734, 0.4142, 0.8513], ["C", "2a", 0.2501, 0.8337, 0.325], ["C", "2a", 0.2326, 0.7649, 0.674], ["C", "2a", 0.2531, 0.0384, 0.7242], ["C", "2a", 0.3086, 0.3783, 0.4867], ["C", "2a", 0.289, 0.4714, 0.992], ["C", "2a", 0.3378, 0.3981, 0.9196], ["C", "2a", 0.3446, 0.9144, 0.6796], ["H", "2a", 0.0098, 0.595, 0.5468], ["H", "2a", 0.0236, 0.608, 0.2015], ["H", "2a", 0.0461, 0.6162, 0.0541], ["H", "2a", 0.1452, 0.2407, 0.5781], ["H", "2a", 0.1693, 0.9246, 0.4795], ["H", "2a", 0.1796, 0.3525, 0.4341], ["H", "2a", 0.2463, 0.1401, 0.0678], ["H", "2a", 0.2189, 0.3439, 0.2095], ["H", "2a", 0.2127, 0.3605, 0.7942], ["H", "2a", 0.3211, 0.4018, 0.6172], ["H", "2a", 0.3655, 0.0914, 0.2061], ["H", "2a", 0.3071, 0.6682, 0.6402], ["H", "2a", 0.3763, 0.5001, 0.478], ["H", "2a", 0.3445, 0.1537, 0.7277], ["H", "2a", 0.4568, 0.2931, 0.4865], ["H", "2a", 0.5043, 0.9362, 0.6499], ["H", "2a", 0.5014, 0.3306, 0.9163], ["O", "2a", 0.306, 0.8619, 0.2468], ["O", "2a", 0.3077, 0.7101, 0.3604], ["Br", "2a", 0.4857, 0.9523, 0.9142]], "relaxed_in": "r²SCAN+rVV10", "before_relaxation": {"source": "a measured one from the Crystallography Open Database", "space_group": "P2_1", "cell": {"a": 5.745, "b": 8.535, "c": 16.909, "beta": 95.02}, "sites": [["C", "2a", 0.0138, 0, 0.1404], ["C", "2a", 0.0286, 0.9858, 0.4265], ["C", "2a", 0.0441, 0.3616, 0.2375], ["C", "2a", 0.0453, 0.7379, 0.7201], ["C", "2a", 0.056, 0.0626, 0.0682], ["C", "2a", 0.062, 0.0075, 0.7646], ["C", "2a", 0.0721, 0.0856, 0.284], ["C", "2a", 0.0989, 0.5424, 0.9976], ["C", "2a", 0.1029, 0.9834, 0.3442], ["C", "2a", 0.1799, 0.3813, 0.564], ["C", "2a", 0.1839, 0.0224, 0.2136], ["C", "2a", 0.1871, 0.4136, 0.8541], ["C", "2a", 0.2383, 0.8493, 0.3177], ["C", "2a", 0.2477, 0.7646, 0.6826], ["C", "2a", 0.2591, 0.0305, 0.7266], ["C", "2a", 0.276, 0.3943, 0.4846], ["C", "2a", 0.2976, 0.4586, 0.9913], ["C", "2a", 0.3448, 0.3906, 0.9187], ["C", "2a", 0.351, 0.9123, 0.6844], ["H", "2a", 0.011, 0.5912, 0.557], ["H", "2a", 0.021, 0.5892, 0.205], ["H", "2a", 0.094, 0.5842, 0.051], ["H", "2a", 0.101, 0.3022, 0.572], ["H", "2a", 0.159, 0.9642, 0.457], ["H", "2a", 0.16, 0.3762, 0.451], ["H", "2a", 0.185, 0.1412, 0.063], ["H", "2a", 0.203, 0.3402, 0.211], ["H", "2a", 0.22, 0.3832, 0.806], ["H", "2a", 0.298, 0.3972, 0.607], ["H", "2a", 0.317, 0.0732, 0.192], ["H", "2a", 0.326, 0.6862, 0.664], ["H", "2a", 0.354, 0.4822, 0.484], ["H", "2a", 0.363, 0.1372, 0.732], ["H", "2a", 0.406, 0.3082, 0.472], ["H", "2a", 0.476, 0.9272, 0.655], ["H", "2a", 0.485, 0.3312, 0.917], ["O", "2a", 0.2827, 0.8736, 0.24], ["O", "2a", 0.3042, 0.734, 0.3531], ["Br", "2a", 0.4865, 0.931, 0.9188]]}}, "values": {"formation_energy_eV_per_atom": -0.114, "energy_above_hull_meV_per_atom": 176, "cohesive_energy_eV_per_atom": 5.07, "band_gap_eV": 3.4, "gap_is_direct": false, "least_direct_gap_eV": 3.43, "density_g_per_cm3": 1.55, "volume_Å3_per_atom": 9.79, "magnetic_order": "none", "covalent_groups_of_non_metals_per_formula_unit": {"C19H17BrO2": 1}, "dimensions_of_bonding": 0, "is_polar": true, "nearest_neighbours_Å": {"C–H": 1.08, "C–O": 1.21, "C–C": 1.35, "C–Br": 1.9}, "neighbours": {"C1, C4, C7 and C9": "3 C at 1.35 to 1.51 Å", "C2 and C10": "2 H at 1.09 to 1.10 Å (106 to 107° apart) and 2 C at 1.49 to 1.53 Å (C–C–C 111 to 112°)", "C3, C5, C6, C8, C12, C14, C15, C18 and C19": "1 H at 1.08 to 1.09 Å and 2 C at 1.39 to 1.40 Å (C–C–C 119 to 121°)", "C11": "1 H at 1.10 Å, 1 O at 1.44 Å and 2 C at 1.51 Å", "C13": "2 O at 1.21 and 1.38 Å and 1 C at 1.47 Å", "C16": "3 H at 1.09 Å and 1 C at 1.52 Å", "C17": "2 C at 1.39 Å (122° apart) and 1 Br at 1.90 Å", "H1, H2, H3, H4, H5, H6, H7, H8, H9, H10, H11, H12, H13, H14, H15, H16 and H17": "1 C at 1.08 to 1.10 Å", "O1": "2 C at 1.38 and 1.44 Å (109° apart)", "O2": "1 C at 1.21 Å", "Br": "1 C at 1.90 Å"}, "lowest_mixture_of_other_formulas": [{"formula": "C", "share_of_atoms": 0.41}, {"formula": "CH4", "space_group": "I-43m", "share_of_atoms": 0.385, "formation_energy_eV_per_atom": -0.258, "structure_is_from": "the Materials Project"}, {"formula": "(H3O)Br·2H2O", "space_group": "Cc", "share_of_atoms": 0.141, "formation_energy_eV_per_atom": -0.978, "structure_is_from": "the Materials Project"}, {"formula": "(H3O)Br", "space_group": "R3m", "share_of_atoms": 0.064, "formation_energy_eV_per_atom": -0.827, "structure_is_from": "the Materials Project"}], "energy_above_that_mixture_meV_per_atom": 176}, "measured": ["The calculation began from the structure of COD 7125543 (Ma and Shi, Chemical communications (Cambridge, England), 2002, doi:10.1039/b109645a)."], "notes_on_the_results": {"notes": ["DFT reaches this structure both by itself and after a learned potential has taken the relaxation's first steps. No distortion of lower symmetry was looked for, except any that an order of spins or orbitals brings, so the crystal may be unstable against one.", "Its volume ends 8% smaller than in the measured structure from which it began. The calculation leaves out thermal and zero-point expansion.", "The strongest bonds, judged by their lengths, form separate C₁₉H₁₇O₂Br groups, and the shortest contact between those is H–H at 2.20 Å. Between atoms other than H it is C–O at 3.18 Å.", "No moments survive from a start with parallel spins.", "The band gap is indirect, from the zone-boundary point k = (0.5, 0.5, −0.5) to the zone-boundary point k = (0, 0, 0.5). The least direct gap lies at the zone-boundary point k = (0, 0, 0.5). Here k is in the reciprocal axes of the conventional cell."]}, "run_times": {"relaxation_and_ground_state": ["The learned potential PET-MAD, first guess at the structure, which DFT may not use (78 atoms): 35 s on 4 vCPUs (Intel Xeon).", "r²SCAN+rVV10 single point, 2 runs (78 atoms, 12 k-points, spin-polarised): 21 s each on 16 vCPUs (AMD EPYC).", "r²SCAN+rVV10 relaxation, 3 runs (78 atoms): from 49 s (8 k-points, 12 steps) to 59 s (12 k-points, 14 steps) on 16 vCPUs, summing to 2.7 min.", "r²SCAN+rVV10 single point with band energies, 3 runs (78 atoms, 12 k-points): from 19 s (bands at 8 k-points) to 43 s (bands at 36 k-points) on 16 vCPUs, summing to 1.7 min.", "Together these used 84 vCPU-minutes."]}}